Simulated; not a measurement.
{"formula": "PbWO4", "space_group": "I4_1/a", "property": "relaxed structure and ground state", "method": {"name": "BEEF-vdW", "program": "VASP 6.6.1", "in_general": "The crystal is relaxed with density functional theory in VASP, a plane-wave PAW code, using BEEF-vdW, a nonlocal van der Waals functional that was trained on molecules, solids and surfaces, with spin. DFT starts from a learned potential's guess (PET-MAD or PET-OMat) where that lies near the starting structure, and from the starting structure too where the guess goes far. A few collinear magnetic orders are tried wherever a moment survives, and the relaxation keeps the starting symmetry unless such an order lowers it. All this is at 0 K, for perfectly ordered crystals, without zero-point energy, spin–orbit coupling or a Hubbard U. VASP gives the energies, forces and stresses, and our own optimiser moves the atoms and the cell, with the stress corrected for the finite cutoff.", "caveats": ["Spin–orbit coupling, which is left out, may narrow this gap. In our tests on 186 insulators with lead, pooled over methods from PBE and r²SCAN to hybrids and G₀W₀, it took 0.3 eV off the gap in the median, and up to 1.4."]}, "values": {"volume_Å3_per_atom": 16.01, "density_g_per_cm3": 7.86, "formation_energy_eV_per_atom": -1.984, "band_gap_eV": 3.56, "least_direct_gap_eV": 3.63, "magnetic_order": "none"}, "structure": {"origin_choice": 2, "cell": {"a": 5.567, "c": 12.4}, "sites": [["Pb", "4a", 0, 0.25, 0.125], ["W", "4b", 0, 0.25, 0.625], ["O", "16f", 0.1352, 0.0168, 0.7053]], "relaxed_in": "BEEF-vdW", "starting_structure": "a measured one from the Crystallography Open Database", "before_relaxation": {"space_group": "I4_1/a", "origin_choice": 2, "cell": {"a": 5.432, "c": 12.048}, "sites": [["Pb", "4a", 0, 0.25, 0.125], ["W", "4b", 0, 0.25, 0.625], ["O", "16f", 0.1416, 0.0158, 0.7092]]}}, "measured": ["Measured at 290 K: a = 5.432 Å and c = 12.048 Å (Chipaux et al., Journal of Alloys and Compounds, 2001; COD 9009813). The relaxed volume is 8.1% larger. In the measured cell, the relaxed fractional coordinates put every atom within 0.06 Å of its measured place."], "notes_on_the_results": {"notes": ["Relaxed PbWO₄: space group I4_1/a, 12 atoms in the primitive cell, 16.01 Å³ per atom, 7.86 g/cm³", "Neighbours: Pb has 8 O (4 at 2.68 and 4 at 2.71 Å) [PbO₈ triangular dodecahedron]. W has 4 O at 1.80 Å [WO₄ tetrahedron]. O has 1 W at 1.80 Å and 2 Pb at 2.68 and 2.71 Å. The shortest Pb–W distance is 3.94 Å.", "Formation energy: −1.984 eV per atom, from fcc Pb (space group Fm-3m), bcc W (space group Im-3m) and O₂ molecules.", "Magnetism: no moments survive from a start with parallel spins.", "Band gap (BEEF-vdW): 3.56 eV, indirect, from a point near k = (0.36, 0.37, 0) to a point near k = (0.47, 0.02, 0). The least direct gap is 3.63 eV, at a point near k = (0.46, 0.04, 0). Spin–orbit coupling, which is left out, may narrow this gap. In our tests on 186 insulators with lead, pooled over methods from PBE and r²SCAN to hybrids and G₀W₀, it took 0.3 eV off the gap in the median, and up to 1.4. Here k is in the reciprocal axes of the conventional cell."]}, "run_times": {"this_calculation": ["VASP, BEEF-vdW single point (12 atoms, 32 k-points, spin-polarised, light settings): 63 s on 16 vCPUs (AMD EPYC).", "The learned potential PET-OMat, finite-difference Hessian to precondition DFT's relaxation, 2 runs (12 atoms): 9 to 11 s each on 4 vCPUs (AMD EPYC).", "VASP, BEEF-vdW relaxation, 2 runs (12 atoms): 2.6 min (32 k-points, 4 steps) and 4.6 min (128 k-points, 3 steps) on 16 vCPUs (AMD EPYC).", "VASP, BEEF-vdW single point with band energies (12 atoms, 4×4×4 k-mesh, bands at 66 k-points): 2.2 min on 16 vCPUs (AMD EPYC).", "Together these used 2.8 vCPU-hours."]}}